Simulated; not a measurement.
{"formula": "HfMn4P2", "space_group": "P4_2/mnm", "property": "electric field gradients and quadrupole couplings", "method": {"name": "r²SCAN", "program": "dft", "known_error": "In our tests on 74 crystals, none a known magnet or with a U, 83 quadrupole couplings lay typically 10% from the measured ones, but small ones can be far off, and in four salts with nearly degenerate d orbitals Fe's Mössbauer splittings were mostly 1.6 to 3 times too large."}, "notes": ["The gradients are for atoms at rest. Vzz is the tensor's principal value of largest size. A coupling is the size of eQVzz/h, for the isotope's tabulated quadrupole moment Q (Stone, IAEA, INDC(NDS)-0833, 2021).", "Spin–orbit coupling is left out, which can move the gradients at and beside Hf. In our tests it moved some heavy elements' by next to nothing, and Bi's in Bi₂Se₃ by over half.", "The gradients are those of the magnetic state, whose order, uneven filling of the orbitals or slight distortion can give a site a gradient or an asymmetry that the structure's symmetry forbids. Where it makes a site's atoms differ, the largest is given. An NQR line leaves out the hyperfine field of that order, which would split it.", "The remaining notes are on the crystal's structure and ground state.", "r²SCAN can give a metal moments that are too large, or that the real one lacks, and can choose the wrong order."], "caution": "Some of these results are doubtful; see the notes after them.", "values": {"sites": {"Hf": {"Vzz_1e21_V_per_m2": 4.57, "asymmetry": 0.16, "isotope": "177Hf", "quadrupole_coupling_size_MHz": 372, "highest_NQR_line_MHz": 79.5}, "Mn": {"Vzz_1e21_V_per_m2": -3.29, "asymmetry": 0.16, "Vzz_axis": "at right angles to c (towards a neighbouring Mn)", "isotope": "55Mn", "quadrupole_coupling_size_MHz": 26.2, "highest_NQR_line_MHz": 7.83}, "P": {"Vzz_1e21_V_per_m2": 2.2, "asymmetry": 0.35}}}, "structure": {"cell": {"a": 6.945, "c": 3.737}, "sites": [["Hf", "2a", 0, 0, 0], ["Mn", "8i", 0.1561, 0.5903, 0], ["P", "4f", 0.2892, 0.2892, 0]], "relaxed_in": "r²SCAN", "starting_structure": "a calculated one, made by putting other elements into a structure from the Materials Project or the Crystallography Open Database and relaxing it with the learned potential PET-OMat"}, "ground_state": {"method": "r²SCAN", "program": "dft", "energy_above_hull_meV_per_atom": 59, "magnetic_order": "antiferromagnetic"}, "notes_on_the_results": {"notes": ["By Löwdin's projections, Mn's d orbitals hold 5.93 electrons, and dxy + dx²−y² − (dxz + dyz)/2 − dz² is −0.09, with z along the axis of Vzz. These counts move charge from anions to cations, so they compare only between sites with like neighbours, and to about 0.03 electron. A positive imbalance makes Vzz more positive, but uneven p orbitals, which aren't counted, often outweigh it.", "At Hf and P, a coarser mesh of k-points may change the gradient by up to a quarter, or by 0.04 × 10²¹ V/m² where it is small."]}, "run_times": {"this_property": ["r²SCAN single point with electric field gradients, 2 runs (14 atoms, spin-polarised): 43 s (450 k-points) and 89 s (1,078 k-points) on 16 vCPUs (AMD EPYC).", "r²SCAN single point (14 atoms, 450 k-points, spin-polarised): 55 s on 16 vCPUs (AMD EPYC).", "Together these used 50 vCPU-minutes."]}}